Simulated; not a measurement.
{"title": "CCl₄ breaking its C–Cl bond, on bare monoclinic HfO₂(001)", "sort": "an etchant's dissociation", "process": "chemical etching, by neutral molecules or atoms in a vacuum, with no ions, light or solvent", "equation": "the surface + CCl₄(g) → CCl₃ (near the surface, with no covalent bond to it) + Cl (on 2 Hf), where the CCl₃ is held as a cation, with a Bader charge of +0.7", "notation": "A star marks an atom that is bound to the rest of the solid, a dot a dangling bond, and (g) one molecule or atom in the gas.", "surface": "bare monoclinic HfO₂(001).", "molecules": ["CCl₄, carbon tetrachloride"], "series": [{"series": "A molecule breaks one of its bonds on a bare surface (the surface: bare monoclinic HfO₂(001))", "what_changes": "the etchant", "here": "CCl₄"}, {"series": "A molecule breaks one of its bonds on a bare surface (the etchant: CCl₄)", "what_changes": "the surface and its site", "here": "bare monoclinic HfO₂(001)"}], "method": {"slab": "The slab was cut from the bulk crystal, with 4 trilayers, of which the lowest is held. Its back is bare and relaxed. For this record DFT relaxed all but the 24 held atoms of the slab's 96 (Hf₃₂O₆₄), in a periodic cell of 10.18 by 10.37 Å at 90° (1.06 nm²) that is 27.5 Å high.", "dft": "Plane-wave PAW DFT, with a cutoff of 540 eV (around which the plane waves fade out), the Γ point alone, Gaussian smearing of 0.01 eV and a dipole correction. Each gas is one molecule in a box, at the same cutoff. Structures were converged on r²SCAN+rVV10's own forces, to 0.03 eV/Å unless a doubt says otherwise, by our optimiser, in which a learned potential only chooses the next point. Each energy is then a single point with a search for lower electronic states, magnetic ones included. The values in HSE06-D3(BJ), rev-vdW-DF2 and RPBE are such single points on r²SCAN+rVV10's structures, and not those methods' own minima or saddles. RPBE has no dispersion term, so can put a state that dispersion binds, as it does a large adsorbed molecule, far too high.", "search": "Paths were searched with the potential PET-MAD (PET-MAD-S 1.6, learned from r²SCAN without spin), with D3(BJ) added. From 9 choices of reacting atoms it relaxed 94 poses with the bonds half made, tried to climb from 0 of them to saddles, and drove the bonds from 10 other starts, and found 7 paths, repeats included. 3 of the lowest paths were then tried in DFT. The record gives one that runs downhill from the gas if there is one, and otherwise the lowest, preferring those without side reactions. Each saddle has a negative curvature in DFT, and was followed down on both sides. A lower path, or another reaction altogether, may exist. Any barrier between the gas and the path's start wasn't searched for in DFT. Beside those counts, a second search from 20 new starts, with another learned potential, offered DFT two further paths. The lowest product was sought from poses of the whole gas, and then by 650 relaxations in another learned potential, with the fragments set down at random sites or as in like cases' products. DFT relaxed 3 of the forms that those searches gave. The times that are listed leave out those searches' runs on the potentials.", "zero_point_terms": "They are harmonic, from the vibrations of 12 atoms at and around the reacting bonds, with all the others held.", "warnings": "The optimiser's points go through the program's interface for dynamics, which can warn of a trajectory's energy whenever the search jumps to an unrelated structure. A real change of electronic state at a given structure shows against its single point, and is then listed as a doubt."}, "known_errors": ["This sort of step hasn't been checked against measurements. Where 17 saddles from the same search were set against experiments, mostly for small molecules on silicon and metals, r²SCAN+rVV10's energy from the gas was off by 0.38 eV on average (70% of their mean size), and too low in 16.", "In a random 44 steps with a whole barrier, a harder search from another seed moved that by a mean 0.04 eV (3%), and lowered no highest saddle by over 0.05 eV, but in two it found only a barrier 0.3 or 0.5 eV (5 or 48%) higher. Of eight with a partial or stray path, it lowered one by 1.05 eV (75% of those barriers' mean). Of 11 with no barrier, it gave a saddle in one. ", "Energies are electronic ones, extrapolated to no smearing, with no zero-point, thermal or entropy terms and no spin–orbit coupling. They hold for this slab and coverage, and the slab's size wasn't varied for this case.", "The usual search tries only some starts, at nearby pairs of sites, so for a dissociation it can miss a much easier route, such as an attack from another side or by a farther atom."], "reacting_bonds": {"mechanism_searched": "One C–Cl bond parts. The halves were drawn towards open atoms of the surface, but are free to end anywhere, or to part further.", "site_and_mechanism": "with Cl drawn to Hf and C to O", "bonds_to_break": ["Cl98–C97"], "pairs_that_the_search_drew_together": ["Hf85–Cl98", "O93–C97"]}, "outcome": "One saddle was found on the path. The path's end is barely a minimum, and would hardly last. The lowest product found with no other bond of the gas parted is CCl₃ (on 2 Hf and 1 O) + Cl (on 1 Hf).", "values": [{"quantity": "barrier", "definition": "The energy of the saddle less that of the path's start.", "eV": {"r²SCAN+rVV10": 0.53, "HSE06-D3(BJ)": 0.78, "rev-vdW-DF2": 0.51, "RPBE": 0.7}, "agreement": "The slab's 3 methods with dispersion span 0.27 eV, or 51% of r²SCAN+rVV10's value.", "zero_point_term_to_add_eV": {"r²SCAN+rVV10": -0.01}}, {"quantity": "saddle's energy from the gas", "definition": "The energy of the saddle less that of the reactants apart. It's negative where the saddle lies below the gas's level.", "eV": {"r²SCAN+rVV10": -0.16, "HSE06-D3(BJ)": 0.1, "rev-vdW-DF2": 0.01, "RPBE": 1.08}, "agreement": "The slab's 3 methods with dispersion disagree on the sign, and span 0.26 eV, or 162% of r²SCAN+rVV10's value. RPBE, without dispersion, has the opposite sign to r²SCAN+rVV10.", "zero_point_term_to_add_eV": {"r²SCAN+rVV10": 0.01}}, {"quantity": "reverse barrier", "definition": "The energy of the saddle less that of the path's end.", "eV": {"r²SCAN+rVV10": 0.02, "HSE06-D3(BJ)": 0.02, "rev-vdW-DF2": 0.0, "RPBE": -0.03}, "agreement": "The slab's 3 methods with dispersion span 0.02 eV.", "zero_point_term_to_add_eV": {"r²SCAN+rVV10": -0.01}}, {"quantity": "largest rise", "definition": "Each method's own largest rise from one state to a later one, between the reactants and the products, among the states that it calculated. In r²SCAN+rVV10 it's from the path's start to the saddle.", "eV": {"r²SCAN+rVV10": 0.53, "HSE06-D3(BJ)": 0.78, "rev-vdW-DF2": 0.52, "RPBE": 1.11}, "agreement": "The slab's 3 methods with dispersion span 0.26 eV, or 49% of r²SCAN+rVV10's value.", "zero_point_term_to_add_eV": {"r²SCAN+rVV10": -0.01}}, {"quantity": "adsorption energy", "definition": "The energy of the path's start less that of the reactants apart. It's negative where the gas binds, before it reacts. Only places near the reacting sites were searched.", "eV": {"r²SCAN+rVV10": -0.68, "HSE06-D3(BJ)": -0.68, "rev-vdW-DF2": -0.5, "RPBE": 0.38}, "agreement": "The slab's 3 methods with dispersion agree on the sign, and span 0.18 eV, or 26% of r²SCAN+rVV10's value. RPBE, without dispersion, has the opposite sign to r²SCAN+rVV10.", "zero_point_term_to_add_eV": {"r²SCAN+rVV10": 0.02}}, {"quantity": "reaction energy", "definition": "The energy of the path's end less that of the reactants apart. It's negative where the step releases energy. The product is the minimum in which this path ends, and may not be the lowest.", "eV": {"r²SCAN+rVV10": -0.18, "HSE06-D3(BJ)": 0.09, "rev-vdW-DF2": 0.02, "RPBE": 1.11}, "agreement": "The slab's 3 methods with dispersion disagree on the sign, and span 0.27 eV, or 150% of r²SCAN+rVV10's value. RPBE, without dispersion, has the opposite sign to r²SCAN+rVV10.", "zero_point_term_to_add_eV": {"r²SCAN+rVV10": 0.02}}, {"quantity": "reaction energy to the lowest product found", "definition": "The energy of the same bond's splitting, to the lowest product of a separate search over sites and conformers, which a learned potential proposed and DFT relaxed. No path to that product was calculated. This case's series take this value. In it C97 is bonded to O96, Cl101, Cl100 and Cl99; Cl98 is bonded to Hf86. The lowest product also has Hf88–O91 formed, and Hf86–O91 parted, which its energy includes.", "eV": {"r²SCAN+rVV10": -4.11, "HSE06-D3(BJ)": -4.21, "rev-vdW-DF2": -3.47, "RPBE": -2.04}, "agreement": "The slab's 3 methods with dispersion agree on the sign, and span 0.74 eV, or 18% of r²SCAN+rVV10's value. RPBE, without dispersion, has the same sign as r²SCAN+rVV10."}], "rate_constants": {"about": "log₁₀ of rates in s⁻¹ over one saddle at one site, by harmonic transition-state theory. Each takes its method's energies, and r²SCAN+rVV10's quantum vibrations of the atoms that the zero-point terms cover, with those under 50 cm⁻¹ raised to that. The spread is that of the methods with dispersion. It isn't the whole error, since tunnelling, other paths, anharmonic motion and the other atoms' entropy are left out. None is given where a barrier is too low for the theory, or from a molecule that the method binds by under 3kT. They haven't been checked against measurements, and aren't rates of growth or etching.", "tables": [{"of": "From the gas over the saddle. It's for a free site and an ideal gas at 1 Torr, and holds while adsorbed molecules mostly desorb again. None is given where they would mostly fill the site.", "rates": [{"celsius": 25, "log10_per_second": {"r²SCAN+rVV10": 3.3, "HSE06-D3(BJ)": -1.1, "rev-vdW-DF2": 0.4, "RPBE": -17.6}, "spread_in_decades": 4.4}, {"celsius": 250, "log10_per_second": {"r²SCAN+rVV10": 2.7, "HSE06-D3(BJ)": 0.2, "rev-vdW-DF2": 1.0, "RPBE": -9.2}, "spread_in_decades": 2.5}, {"celsius": 600, "log10_per_second": {"r²SCAN+rVV10": 2.6, "HSE06-D3(BJ)": 1.0, "rev-vdW-DF2": 1.6, "RPBE": -4.6}, "spread_in_decades": 1.6}]}, {"of": "From the path's start over the saddle. The molecule can desorb instead, so this doesn't rank gases by how readily they react.", "rates": [{"celsius": 25, "log10_per_second": {"r²SCAN+rVV10": 3.7, "HSE06-D3(BJ)": -0.6, "rev-vdW-DF2": 3.9, "RPBE": null}, "spread_in_decades": 4.5}, {"celsius": 250, "log10_per_second": {"r²SCAN+rVV10": 7.6, "HSE06-D3(BJ)": 5.1, "rev-vdW-DF2": 7.7, "RPBE": null}, "spread_in_decades": 2.6}, {"celsius": 600, "log10_per_second": {"r²SCAN+rVV10": 9.6, "HSE06-D3(BJ)": 8.1, "rev-vdW-DF2": 9.7, "RPBE": null}, "spread_in_decades": 1.6}]}]}, "states": {"about": "All of these are r²SCAN+rVV10's, unless a key names another method. An atom's number is its place in the cell, and a bonded neighbour is any atom within about 1.3 times the sum of the covalent radii, which at a saddle can be a mere contact. Energies count from the surface before the step, with any arriving gas far away. An imaginary wavenumber is from DFT's curvature along a direction that the optimiser's model gave, so its size is a lower limit. A slab's gap and edges are those of the whole thin slab at its k-points, surface states and underside included, so they aren't the material's own. Where a molecule has no bound empty level, its LUMO is a state of its box. The dipole is the whole cell's, and is positive where its positive end is on top.", "in_order": [{"state": "the surface before the step", "is": "a minimum", "bonded_neighbours_Å": {"Hf85": "O77 1.95, O93 1.98, O74 2.06, O92 2.08, O69 2.26", "O93": "Hf85 1.98, Hf81 2.05"}, "bader_charges_e": {"Hf85": 2.65, "O93": -1.3}, "gap_eV": {"r²SCAN+rVV10": 4.24, "HSE06-D3(BJ)": 5.33}, "band_edges_from_the_vacuum_eV": {"r²SCAN+rVV10": {"highest_filled": -7.39, "lowest_empty": -3.15}, "HSE06-D3(BJ)": {"highest_filled": -8.09, "lowest_empty": -2.75}}, "dipole_e_Å": 0.0}, {"state": "the arriving gas", "is": "a molecule of CCl₄", "lengths_Å": {"Cl98–C97": 1.77}, "bonded_neighbours_Å": {"C97": "Cl99 1.77, Cl100 1.77, Cl101 1.77, Cl98 1.77", "Cl98": "C97 1.77"}, "bader_charges_e": {"C97": 0.54, "Cl98": -0.13}, "homo_lumo_gap_eV": {"r²SCAN+rVV10": 5.31, "HSE06-D3(BJ)": 6.55}}, {"state": "the path's start", "is": "a minimum", "energy_eV": -0.68, "lengths_Å": {"Cl98–C97": 1.82, "Hf85–Cl98": 2.98, "O93–C97": 3.31}, "bonded_neighbours_Å": {"Hf85": "O77 1.96, O93 2.00, O74 2.05, O92 2.11, O69 2.36, Cl98 2.98, Cl100 3.12", "O93": "Hf85 2.00, Hf81 2.02", "C97": "Cl99 1.75, Cl101 1.76, Cl100 1.78, Cl98 1.82", "Cl98": "C97 1.82, Hf85 2.98"}, "bader_charges_e": {"Hf85": 2.66, "O93": -1.3, "C97": 0.52, "Cl98": -0.18, "sum over the atoms from the gas": 0.01}, "gap_eV": {"r²SCAN+rVV10": 3.62, "HSE06-D3(BJ)": 4.87}, "dipole_e_Å": 0.37, "other_bonds_since_the_reactants": "Hf85–Cl100 formed"}, {"state": "the saddle", "is": "a saddle", "energy_eV": -0.16, "lengths_Å": {"Cl98–C97": 2.72, "Hf85–Cl98": 2.57, "O93–C97": 3.47}, "imaginary_wavenumber_per_cm": 93, "bonded_neighbours_Å": {"Hf85": "O77 1.99, O93 2.04, O74 2.05, O92 2.16, O69 2.29, Cl98 2.57", "O93": "Hf81 2.01, Hf85 2.04", "C97": "Cl99 1.66, Cl100 1.67, Cl101 1.68", "Cl98": "Hf85 2.57, Hf82 3.03"}, "bader_charges_e": {"Hf85": 2.66, "O93": -1.29, "C97": 0.47, "Cl98": -0.62, "sum over the atoms from the gas": -0.03}, "gap_eV": {"r²SCAN+rVV10": 1.0, "HSE06-D3(BJ)": 1.75}, "dipole_e_Å": 0.95, "other_bonds_since_the_reactants": "Hf82–Cl98 formed"}, {"state": "the path's end", "is": "a minimum", "energy_eV": -0.18, "lengths_Å": {"Cl98–C97": 3.08, "Hf85–Cl98": 2.55, "O93–C97": 3.52}, "bonded_neighbours_Å": {"Hf85": "O77 1.99, O93 2.05, O74 2.06, O92 2.16, O69 2.27, Cl98 2.55", "O93": "Hf81 2.01, Hf85 2.05", "C97": "Cl99 1.65, Cl100 1.65, Cl101 1.67", "Cl98": "Hf85 2.55, Hf82 2.84"}, "bader_charges_e": {"Hf85": 2.66, "O93": -1.28, "C97": 0.46, "Cl98": -0.7, "sum over the atoms from the gas": -0.04}, "gap_eV": {"r²SCAN+rVV10": 0.77, "HSE06-D3(BJ)": 1.45}, "dipole_e_Å": 1.05, "other_bonds_since_the_reactants": "Hf82–Cl98 formed"}]}, "structures": {"about": "Positions in Å of the reacting groups and the atoms that hold them, with the vacuum along +z. The minima and saddles are r²SCAN+rVV10's. The slab is periodic in its plane, so two bonded atoms may be printed a cell apart.", "the path's start": "O69 2.84 1.24 13.35; O74 3.17 -1.27 13.98; O77 5.21 1.53 14.30; Hf81 1.59 2.77 14.82; Hf82 1.56 -2.34 14.84; Hf85 4.01 0.22 15.12; O92 5.64 -1.03 15.58; O93 2.72 1.52 15.93; C97 3.83 0.13 18.72; Cl98 3.31 -1.23 17.63; Cl99 2.48 1.18 19.07; Cl100 5.15 1.01 17.92; Cl101 4.44 -0.60 20.20", "the saddle": "O69 2.83 1.21 13.37; O74 3.17 -1.30 13.95; O77 5.19 1.55 14.30; Hf81 1.56 2.82 14.81; Hf82 1.59 -2.33 14.92; Hf85 3.95 0.22 15.10; O92 5.70 -0.95 15.55; O93 2.77 1.67 15.92; C97 4.51 0.70 18.76; Cl98 3.14 -1.06 17.19; Cl99 3.33 1.86 18.80; Cl100 5.83 0.90 17.76; Cl101 4.60 -0.42 20.01", "the path's end": "O69 2.83 1.20 13.37; O74 3.18 -1.31 13.94; O77 5.19 1.54 14.30; Hf81 1.55 2.83 14.81; Hf82 1.61 -2.33 14.95; Hf85 3.93 0.22 15.10; O92 5.71 -0.93 15.56; O93 2.77 1.69 15.91; C97 4.66 0.87 18.77; Cl98 3.03 -1.11 17.08; Cl99 3.47 2.00 18.69; Cl100 5.92 0.92 17.70; Cl101 4.65 -0.27 19.99"}, "run_times": ["search for the step's paths with the learned potential PET-MAD and D3(BJ) (101 atoms): 3,951 s on 16 vCPUs (AMD EPYC).", "starts for a second search with the learned potential PET-MAD and D3(BJ) (101 atoms): 659 s on 8 vCPUs (AMD EPYC).", "searches for saddles and their ends with a learned potential, and not DFT (101 atoms): 93 s on one shared H100.", "single points on a second search's paths with the learned potential PET-MAD and D3(BJ) (101 atoms): 138 s on 4 vCPUs (AMD EPYC).", "r²SCAN+rVV10 relaxation, with the learned potential PET-MAD choosing the steps, 7 runs (96 to 101 atoms): 42 to 214 s each on 16 vCPUs (AMD EPYC, AMD EPYC 9755, Intel Xeon, Intel Xeon 6975P-C).", "r²SCAN+rVV10 single point, with a search for lower electronic states, 10 runs (96 to 101 atoms): 88 to 324 s each on 16 vCPUs (AMD EPYC, AMD EPYC 9755, Intel Xeon).", "r²SCAN+rVV10 relaxation of a molecule in the DFT code, with the learned potential PET-MAD choosing the steps (5 atoms): 26 s on 8 vCPUs (AMD EPYC).", "r²SCAN+rVV10 single point of a molecule in the DFT code, with a search for lower electronic states (5 atoms): 29 s on 8 vCPUs (AMD EPYC).", "r²SCAN+rVV10 search for saddles and their ends in the DFT code, with the learned potential PET-MAD choosing the steps (101 atoms): 1,246 s on 16 vCPUs (Intel Xeon).", "rev-vdW-DF2 single point, with a search for lower electronic states, 2 runs (96 to 101 atoms): 46 to 88 s each on 16 vCPUs (AMD EPYC, AMD EPYC 9755).", "RPBE single point, with a search for lower electronic states, 2 runs (96 to 101 atoms): 42 to 71 s each on 16 vCPUs (AMD EPYC 9755, Intel Xeon).", "HSE06-D3(BJ) single point, with a search for lower electronic states (101 atoms): 19 s on one H100.", "ωB97M-V single point, with a search for lower electronic states (101 atoms): 44 s on one H100.", "rev-vdW-DF2 single point of a molecule in the DFT code, with a search for lower electronic states (5 atoms): 22 s on 8 vCPUs (AMD EPYC).", "RPBE single point of a molecule in the DFT code, with a search for lower electronic states (5 atoms): 11 s on 8 vCPUs (AMD EPYC).", "HSE06-D3(BJ) single point of a molecule in the DFT code, with a search for lower electronic states (5 atoms): 22 s on 8 vCPUs (AMD EPYC).", "HSE06-D3(BJ) single point, with a search for lower electronic states (96 atoms): 21 s on one H200.", "rev-vdW-DF2 single points on 3 structures in the DFT code, with a search for lower electronic states (101 atoms): 175 s on 16 vCPUs (AMD EPYC).", "RPBE single points on 3 structures in the DFT code, with a search for lower electronic states (101 atoms): 177 s on 16 vCPUs (Intel Xeon).", "HSE06-D3(BJ) single points on 3 structures in the DFT code, with a search for lower electronic states (101 atoms): 53 s on one H200.", "r²SCAN+rVV10 force constants by finite differences in the DFT code, 4 runs (96 to 101 atoms): 303 to 679 s each on 16 vCPUs (AMD EPYC).", "r²SCAN+rVV10 force constants by finite differences in the DFT code (5 atoms): 99 s on 8 vCPUs (AMD EPYC)."]}